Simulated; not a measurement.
{"formula": "LiInS2", "space_group": "Pna2_1", "property": "the band gap in LAK, TASK, mTASK or HLE17, semilocal stand-ins for a hybrid", "method": {"name": "a meta-GGA made for gaps, starting from the crystal as relaxed in r²SCAN", "program": "VASP 6.6.1", "settings": {"functional": "TASK"}, "run_in": "TASK", "in_general": "Each meta-GGA is self-consistent on the ground state's structure and magnetic order, without spin–orbit coupling. In our tests against measured gaps, mean errors for s–p semiconductors and wide-gap insulators were: TASK +0.1 and −0.5 eV, mTASK +0.4 and +0.5, LAK −0.2 and −2.4, HLE17 −0.3 and −1.7, and r²SCAN −0.6 and −2.5. All were low for oxides with empty d shells, and TASK averaged −0.7 in oxides and fluorides. VASP gives the levels, and our own scripts find the band edges. Any check in GPAW calls Libxc through a wrapper of our own for LAK and HLE17, and makes some of its PAW files afresh."}, "values": {"band_gap_in_TASK_in_eV": 3.79, "excess_of_the_least_direct_gap_over_the_band_gap_in_TASK_in_eV": 0}, "structure": {"cell": {"a": 6.934, "b": 8.095, "c": 6.527}, "sites": [["Li", "4a", 0.0852, 0.1242, 0], ["In", "4a", 0.0812, 0.6256, 0.0019], ["S", "4a", 0.081, 0.6279, 0.3818], ["S", "4a", 0.083, 0.1231, 0.3751]], "relaxed_in": "r²SCAN", "starting_structure": "a measured one from the Crystallography Open Database"}, "notes_on_the_results": {"notes": ["Band gap in TASK, by VASP, on the structure that r²SCAN gave: 3.79 eV, direct, at Γ.", "Band gap in r²SCAN itself, by our DFT code in the ground state: 2.76 eV, direct, at Γ."]}, "run_times": {"this_calculation": ["VASP, TASK ground state and band-edge search (16 atoms, 36 k-points): 7.3 min on 16 vCPUs (Intel Xeon)."]}}